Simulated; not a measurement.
{"formula": "FeTiWO6", "space_group": "P4_2nm", "property": "relaxed structure and formation energy", "method": {"name": "r²SCAN+U (U = 2.5 eV on Fe, 1.4 eV on Ti and 3 eV on W)", "program": "dft", "known_error": "On oxides and halides with a U in our tests, it missed measured formation enthalpies by 0.03 eV per atom and volumes by 1% on average. Its competing phases and elements may have used one too. Put on one zero, their energies agreed within 0.13 meV per atom in nine of ten, but about one magnetic run in fifty ended in another state."}, "notes": ["A learned potential took the relaxation's first steps, and DFT finished it. No distortion of lower symmetry was looked for, except any that an order of spins or orbitals brings, so the crystal may be unstable against one.", "The values with spin–orbit coupling rest on a further run, with no atom moved and the spins started along c. All the others leave it out.", "The hull is built from a list of measured and predicted phases of these elements, in the same method. Most of those were relaxed by a learned potential and then loosely by DFT, which in a few left the potential's cell as it was.", "The energies of the metals with a U, and of O₂, F₂ and Cl₂, each have a shift that is fitted to measured formation enthalpies.", "A label such as O1 counts that element's sites, in the structure's order.", "The formation energy is relative to Fe's fitted energy, Ti's fitted energy, W's fitted energy and O₂'s fitted energy.", "Our list of phases has no other structure of this formula, so none was compared.", "Its gap is called direct or indirect in the zone of the magnetic cell, which is twice as large as the crystal's primitive cell and folds its bands.", "The formation energy isn't corrected for spin–orbit coupling.", "In our tests on oxides, the gap in r²SCAN with a U missed measured ones by 0.5 eV on average, and was about as often too wide as too narrow.", "r²SCAN+U can choose the wrong magnetic order, or give one to a crystal that really has none."], "caution": "Some of these results are doubtful; see the notes after them.", "structure": {"cell": {"a": 4.691, "c": 8.964}, "sites": [["Fe", "2a", 0, 0, 0], ["Ti", "2a", 0, 0, 0.3294], ["W", "2a", 0, 0, 0.6687], ["O", "4c", 0.1867, 0.1867, 0.5022], ["O", "4c", 0.2066, 0.2066, 0.8152], ["O", "4c", 0.2109, 0.2109, 0.1779]], "relaxed_in": "r²SCAN+U (U = 2.5 eV on Fe, 1.4 eV on Ti and 3 eV on W)", "before_relaxation": {"source": "a calculated one from the Alexandria database", "space_group": "P4_2nm", "cell": {"a": 4.757, "c": 9.075}, "sites": [["Fe", "2a", 0, 0, 0], ["Ti", "2a", 0, 0, 0.3271], ["W", "2a", 0, 0, 0.6671], ["O", "4c", 0.1862, 0.1862, 0.5008], ["O", "4c", 0.2067, 0.2067, 0.8155], ["O", "4c", 0.2093, 0.2093, 0.1784]]}}, "values": {"formation_energy_eV_per_atom": -2.429, "energy_above_hull_meV_per_atom": 33, "band_gap_eV": 1.25, "gap_is_direct": false, "least_direct_gap_eV": 1.29, "density_g_per_cm3": 6.46, "volume_Å3_per_atom": 10.96, "magnetic_order": "antiferromagnetic", "kind_of_order_is_decided_in_this_method": true, "net_moment_μB_per_formula_unit": 0.0, "band_gap_with_spin_orbit_eV": 1.2, "dimensions_of_bonding": 3, "is_polar": true, "nearest_neighbours_Å": {"W–O": 1.9, "Ti–O": 1.95, "Fe–O": 2.08}, "neighbours": {"Fe": "6 O (2 at 2.08, 2 at 2.12 and 2 at 2.15 Å) [FeO₆ octahedron, angles 79 to 99°]", "Ti": "6 O (4 at 1.95 and 2 at 1.98 Å) [TiO₆ octahedron, angles 77 to 95°]", "W": "6 O (2 at 1.90, 2 at 1.92 and 2 at 1.94 Å) [WO₆ octahedron, angles 79 to 94°]", "O1": "1 W at 1.94 Å, 1 Ti at 1.98 Å and 1 Fe at 2.08 Å", "O2": "1 W at 1.90 Å, 1 Ti at 1.95 Å and 1 Fe at 2.15 Å", "O3": "1 W at 1.92 Å, 1 Ti at 1.95 Å and 1 Fe at 2.12 Å"}, "shortest_distances_of_other_pairs_Å": {"Fe–Ti": 2.95, "Fe–W": 2.97, "Ti–W": 3.04}, "lowest_mixture_of_other_formulas": [{"formula": "FeWO4", "space_group": "P2/c", "share_of_atoms": 0.667, "formation_energy_eV_per_atom": -2.043, "structure_is_from": "the Materials Project"}, {"formula": "TiO2", "space_group": "I4_1/amd", "share_of_atoms": 0.333, "formation_energy_eV_per_atom": -3.301, "structure_is_from": "the Materials Project"}], "energy_above_that_mixture_meV_per_atom": 33}, "notes_on_the_results": {"notes": ["Through its 6 O, Fe shares edges with 1 Ti and 1 W, and corners with 4 Ti and 4 W. Through its 6 O, Ti shares edges with 1 Fe and 1 W, and corners with 4 Fe and 4 W. Through its 6 O, W shares edges with 1 Fe and 1 Ti, and corners with 4 Fe and 4 Ti.", "The TiO₂ in the mixture lies 8 meV per atom below its usual form, which is in space group P4_2/mnm (COD 9001681).", "Occupations of the d shells' natural orbitals, out of 1 for each spin, with U = 2.5 eV on Fe and 1.4 eV on Ti and 3 eV on W: Fe, majority 1.00 × 2, 0.99, 0.98 × 2 and minority 0.94, 0.13, 0.09, 0.04, 0.03; Ti, majority 0.29 × 2, 0.17 × 2, 0.16 and minority 0.29, 0.28, 0.17, 0.16, 0.14; W, 0.40, 0.39, 0.34, 0.33, 0.31 in both spins.", "The electrons with a U may settle in several states, and this is the lowest that a search found in this cell."]}, "run_times": {"relaxation_and_ground_state": ["The learned potential PET-OMat, first guess at the structure, which DFT may not use (18 atoms): 9 s on 4 vCPUs (Intel Xeon).", "r²SCAN+U single point, 12 runs: from 11 s (18 atoms, 75 k-points, light settings) to 50 s (18 atoms, 192 k-points, spin-polarised) on 4 vCPUs (AMD EPYC), summing to 5.9 min.", "r²SCAN+U single point, 5 runs (spin-polarised): from 18 s (18 atoms, 192 k-points) to 54 s (36 atoms, 96 k-points) on 16 vCPUs (AMD EPYC), summing to 2.3 min.", "r²SCAN+U search for the lowest filling of the orbitals, 2 runs (spin-polarised, light settings): 41 s (36 atoms, 12 k-points) and 53 s (18 atoms, 18 k-points) on 4 vCPUs (AMD EPYC).", "r²SCAN+U relaxation (18 atoms, 75 k-points, spin-polarised, 7 steps): 19 s on 16 vCPUs (AMD EPYC).", "r²SCAN+U single point with band energies, 4 runs (36 atoms, spin-polarised): from 21 s (24 k-points, bands at 13 k-points) to 1.7 min (96 k-points, bands at 64 k-points) on 16 vCPUs (AMD EPYC), summing to 4.6 min.", "r²SCAN+U+SOC single point with band energies (36 atoms, 24 k-points, bands at 13 k-points): 6.2 min on 16 vCPUs (AMD EPYC).", "Together these used 4.1 vCPU-hours."]}}